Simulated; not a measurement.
{"formula": "K3HgF7", "space_group": "Cm", "property": "Bader charges", "method": {"name": "r²SCAN, with Bader's analysis of the density", "program": "our DFT code", "known_error": "In our tests on over 100 crystals, our DFT code's and VASP's mean charges of an element differed by 0.01 e in the median, and by about 0.3 e at most, in perchlorates, where our DFT code's match a calculation with all the electrons."}, "notes": ["Sites are numbered by element in the order of the structure's list, and are given only where an element's atoms differ by 0.05 e or more.", "A Bader charge is not an oxidation state: in a salt it's usually smaller, and in an alloy it also counts how the atoms share the space.", "Our own script averages the atoms' charges, and gives any maximum of the density on a bond between two like atoms of a non-metal or metalloid to those atoms.", "The values leave out spin–orbit coupling.", "The remaining notes are on the crystal's structure and ground state.", "r²SCAN can choose the wrong magnetic order, or give one to a crystal that really has none."], "caution": "The crystal's structure or ground state is in some doubt; see the notes after the results.", "structure": {"cell": {"a": 7.341, "b": 8.122, "c": 6.753, "beta": 108.38}, "sites": [["K", "2a", 0, 0, 0], ["K", "4b", 0.0182, 0.266, 0.5369], ["Hg", "2a", 0.4912, 0, 0.0466], ["F", "2a", 0.3458, 0, 0.2803], ["F", "2a", 0.635, 0, 0.8182], ["F", "2a", 0.8429, 0, 0.6031], ["F", "4b", 0.1598, 0.3072, 0.2107], ["F", "4b", 0.3159, 0.1781, 0.8569]], "relaxed_in": "r²SCAN", "starting_structure": "a calculated one from the Alexandria database"}, "values": {"mean_charges_e": {"K": 0.9, "Hg": 1.72, "F": -0.63}, "charges_of_unlike_sites_e": {"F1": -0.68, "F2": -0.57, "F3": -0.69, "F4": -0.62, "F5": -0.63}, "mean_basin_volumes_Å3": {"K": 19.6, "Hg": 14.6, "F": 16.0}}, "ground_state": {"method": "r²SCAN", "program": "our DFT code", "energy_above_hull_meV_per_atom": 44, "magnetic_order": "ferromagnetic", "kind_of_order_is_decided_in_this_method": false}, "notes_on_the_results": {"notes": ["The basins leave out 3% of the cell, where the density is under 0.001 electrons per bohr³.", "The remaining notes are on the crystal's structure and ground state.", "The crystal's relaxation moved far from the starting structure.", "The magnetic order is undecided, since the lowest states are too close to rank with confidence.", "At its size, the gap in r²SCAN is typically 20 to 40% too narrow, by our tests, and can be under half the real one."]}, "run_times": {"this_property": ["Our DFT code, r²SCAN single point with Bader charges (11 atoms, 200 k-points, spin-polarised): 58 s on 16 vCPUs (Intel Xeon)."]}}